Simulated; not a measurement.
{"formula": "Sr8Cr3N8", "space_group": "C2/m", "property": "band gap and magnetic moments under pressure", "method": {"name": "r²SCAN, from cells of slightly less and more volume with the shape and atoms relaxed, at 0 K", "program": "dft", "known_error": "In our tests of r²SCAN on nine mostly stiff crystals without moments, the gap's dE/d ln V was on average 1.0 eV from the measured one and its dE/dP 7 meV per GPa, though a soft crystal's error per GPa can be many times that, and those tests say nothing of a magnet's slopes."}, "notes": ["The remaining notes are on the crystal's structure and ground state.", "r²SCAN can choose the wrong magnetic order, or give one to a crystal that really has none.", "r²SCAN puts the magnetic metals Cr, Fe and Co too low in energy beside many of their compounds, so this crystal's energy above the hull may be too high."], "caution": "The crystal's structure or ground state is in some doubt; see the notes after the results.", "values": {"gap_slope_with_pressure_meV_per_GPa": -16.7, "gap_slope_with_log_volume_eV": 1.02, "least_direct_gap_slope_with_log_volume_eV": 1.1, "log_moment_slope_with_log_volume": 1.32, "hydrostatic_bulk_modulus_GPa": 61.4}, "structure": {"cell": {"a": 19.042, "b": 5.301, "c": 7.594, "beta": 106.91}, "sites": [["Sr", "4i", 0.0975, 0, 0.4498], ["Sr", "4i", 0.1669, 0, 0.9691], ["Sr", "4i", 0.3027, 0, 0.6997], ["Sr", "4i", 0.4696, 0, 0.23], ["Cr", "2a", 0, 0, 0], ["Cr", "4i", 0.3126, 0, 0.2972], ["N", "4i", 0.026, 0, 0.7926], ["N", "4i", 0.2274, 0, 0.3332], ["N", "4i", 0.3182, 0, 0.0779], ["N", "4i", 0.3916, 0, 0.4813]], "relaxed_in": "r²SCAN", "starting_structure": "a calculated one from the Materials Project"}, "ground_state": {"method": "r²SCAN", "program": "dft", "energy_above_hull_meV_per_atom": 58, "band_gap_eV": 0.2, "magnetic_order": "antiferromagnetic"}, "notes_on_the_results": {"notes": ["With 1% less and more volume (steps of 0.01 in ln V), and the shape and atoms relaxed, in the same magnetic order, the pressure changes by +0.63 and −0.60 GPa, which is a bulk modulus of 61.4 GPa. Each 1% of volume changes a by 0.43%, b by 0.21% and c by 0.41%, and the angles too.", "The r²SCAN gap changes by −10 meV when squeezed and by +10 meV when stretched, so dE/d ln V is 1.02 eV and dE/dP is −16.7 meV per GPa.", "The least direct gap changes by −11 meV when squeezed and by +11 meV when stretched, so its dE/d ln V is 1.10 eV and its dE/dP is −18.0 meV per GPa.", "The integral of the spin density's size, which is 0.18 μB per atom, changes by −1.32% when squeezed and by +1.32% when stretched, so d ln m/d ln V is 1.32.", "The remaining notes are on the crystal's structure and ground state.", "In its magnetic order, a distortion shifts atoms by up to 0.02 Å, which is averaged out in the structure that is given.", "Calculated moments can open a gap as narrow as this crystal's in one that is really a metal, as r²SCAN's do in TaSe₂, though a real gap may also be wider."]}, "run_times": {"this_property": ["r²SCAN relaxation in a fixed cell, 9 runs (76 atoms, 36 k-points, spin-polarised): from 4.4 min (1 step) to 12 min (5 steps) on 16 vCPUs (Intel Xeon), summing to 69 min.", "r²SCAN single point with band energies, 3 runs (76 atoms, 36 k-points, bands at 66 k-points, spin-polarised): 4.9 to 11 min each on 16 vCPUs (Intel Xeon), summing to 23 min.", "Together these used 25 vCPU-hours."]}}